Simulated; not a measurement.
{"formula": "Sr3Al8", "space_group": "Immm", "property": "relaxed structure and formation energy", "method": {"name": "r²SCAN", "program": "dft", "known_error": "On alloys and other crystals with few anions or none in our tests, it missed measured formation enthalpies by 0.05 eV per atom and volumes by 1.5% on average. Its competing phases and elements may have used any of our builds. Put on one zero, their energies agreed within 0.13 meV per atom in nine of ten, but about one magnetic run in fifty ended in another state."}, "notes": ["A learned potential took the relaxation's first steps, and DFT finished it. No distortion of lower symmetry was looked for, except any that an order of spins or orbitals brings, so the crystal may be unstable against one.", "The hull is built from a list of measured and predicted phases of these elements, in the same method. Most of those were relaxed by a learned potential and then loosely by DFT, which in a few left the potential's cell as it was.", "The states at the Fermi level are averaged over about 0.1 eV.", "A label such as Sr1 counts that element's sites, in the structure's order.", "The formation energy is relative to fcc Sr (ferromagnetic in r²SCAN, unlike the real metal; the moments lower that metal by about 8 meV per Sr atom) and fcc Al.", "Our list of phases has no other structure of this formula, so none was compared."], "values": {"formation_energy_eV_per_atom": -0.263, "energy_above_hull_meV_per_atom": 19, "cohesive_energy_eV_per_atom": 3.36, "band_gap_eV": 0.0, "states_at_fermi_level_per_eV_per_atom": 0.41, "unenhanced_sommerfeld_coefficient_mJ_per_K2_per_mol_of_atoms": 0.98, "density_g_per_cm3": 2.9, "volume_Å3_per_atom": 24.94, "magnetic_order": "none", "dimensions_of_bonding": 3, "is_polar": false, "nearest_neighbours_Å": {"Al–Al": 2.61, "Sr–Al": 3.4}, "neighbours": {"Sr1": "12 Al (4 at 3.43 and 8 at 3.45 Å)", "Sr2": "14 Al at 3.40 to 3.57 Å", "Al1": "8 Al (2 at 2.71, 2 at 2.72 and 4 at 3.18 Å) and 4 Sr (2 at 3.51 and 2 at 3.57 Å) [distorted cuboctahedron]", "Al2": "3 Al (2 at 2.61 and 1 at 2.64 Å) and 6 Sr (4 at 3.45 and 2 at 3.52 Å)", "Al3": "3 Al (2 at 2.61 and 1 at 2.64 Å) and 6 Sr (2 at 3.43 and 4 at 3.49 Å)", "Al4": "5 Al (1 at 2.64, 2 at 2.71 and 2 at 2.72 Å) and 4 Sr at 3.40 Å"}, "lowest_mixture_of_other_formulas": [{"formula": "SrAl2", "space_group": "Imma", "share_of_atoms": 0.545, "formation_energy_eV_per_atom": -0.3, "structure_is_from": "the Materials Project"}, {"formula": "SrAl4", "space_group": "I4/mmm", "share_of_atoms": 0.455, "formation_energy_eV_per_atom": -0.26, "structure_is_from": "the Materials Project"}], "energy_above_that_mixture_meV_per_atom": 19}, "structure": {"cell": {"a": 4.46, "b": 4.542, "c": 27.086}, "sites": [["Sr", "2a", 0, 0, 0], ["Sr", "4j", 0.5, 0, 0.3509], ["Al", "4i", 0, 0, 0.2507], ["Al", "4i", 0, 0, 0.4512], ["Al", "4j", 0.5, 0, 0.0964], ["Al", "4j", 0.5, 0, 0.1938]], "relaxed_in": "r²SCAN", "before_relaxation": {"source": "a calculated one from the Open Quantum Materials Database", "space_group": "Immm", "cell": {"a": 4.443, "b": 4.548, "c": 27.125}, "sites": [["Sr", "2a", 0, 0, 0], ["Sr", "4j", 0.5, 0, 0.3512], ["Al", "4i", 0, 0, 0.2507], ["Al", "4i", 0, 0, 0.451], ["Al", "4j", 0.5, 0, 0.0963], ["Al", "4j", 0.5, 0, 0.1935]]}}, "notes_on_the_results": {"notes": ["The relaxed crystal is itself among the listed phases, one from OQMD.", "No moments survive from a start with parallel spins."]}, "run_times": {"relaxation_and_ground_state": ["The learned potential PET-MAD, first guess at the structure, which DFT may not use (11 atoms): 19 s on 4 vCPUs (AMD EPYC).", "r²SCAN single point, 4 runs (11 atoms): from 4 s (120 k-points, light settings) to 22 s (324 k-points) on 4 vCPUs, summing to 41 s.", "r²SCAN relaxation (11 atoms, 128 k-points, 6 steps): 17 s on 4 vCPUs (AMD EPYC).", "r²SCAN single point with band energies (11 atoms, 144 k-points, bands at 142 k-points): 86 s on 4 vCPUs (AMD EPYC 7R43).", "Together these used 11 vCPU-minutes."]}}